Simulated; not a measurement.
{"material": "amorphous Si₇₃Mg₂₇ oxynitride with 69% N", "nominal_atomic_percent": {"Mg": 11.81, "N": 38.82, "O": 17.44, "Si": 31.93}, "how_its_cells_were_made": "The learned potential PET-MAD-S 1.6 cooled 6 melts of about 101 atoms (starting temperature 3800 to 4300 K) at 84 to 95 K/ps, with its pressure corrected to DFT's, to 45% of their starting temperature, and then to 300 K in a few ps. VASP, in r²SCAN+rVV10 without spin, then relaxed each glass's atoms and volume at 0 K. Springs kept the hot anions from pairing. So fast a quench leaves more disorder than a real glass has, and the composition may really crystallise or unmix.", "cell": "Number 3 of 6. One cell's values scatter about the glass's.", "atoms_in_the_cell": {"Mg": 12, "N": 40, "O": 18, "Si": 33}, "structure": {"method": "A learned potential's quench, last relaxed in r²SCAN+rVV10 by our DFT code.", "cubic_cell_side_angstrom": 10.431, "positions_angstrom": {"Mg": [[0.69, 3.33, 7.93], [2.74, 5.66, 8.71], [4.16, 3.7, 1.87], [2.92, 1.38, 4.33], [6.18, 4.59, 8.14], [2.71, 0.65, 7.47], [0.36, 10.32, 2.84], [2.55, 6.01, 3.1], [5.2, 9.44, 4.51], [5.09, 1.42, 6.24], [0.28, 8.12, 5.01], [7.78, 8.99, 2.54]], "N": [[3.97, 2.21, 0.37], [10.21, 9.54, 8.75], [4.25, 8.55, 2.91], [2.5, 9.11, 9.27], [3.71, 0.02, 5.75], [7.19, 3.54, 9.53], [3.91, 2.36, 7.84], [9.56, 2.07, 8.84], [9.86, 6.0, 2.54], [4.58, 5.21, 3.5], [4.51, 1.66, 2.92], [2.73, 10.36, 1.49], [6.69, 0.11, 6.53], [0.47, 1.56, 4.03], [3.91, 2.95, 5.25], [7.78, 4.29, 6.61], [6.35, 7.35, 1.72], [9.06, 6.6, 5.38], [1.54, 8.72, 6.66], [4.88, 5.01, 6.37], [5.78, 4.93, 1.18], [5.45, 10.16, 0.99], [1.7, 7.6, 1.96], [7.2, 5.99, 3.88], [6.81, 2.08, 1.49], [9.19, 3.94, 4.12], [0.34, 3.4, 1.82], [6.52, 7.13, 6.65], [8.23, 9.99, 0.8], [9.72, 7.65, 0.29], [0.72, 1.27, 6.88], [8.97, 6.45, 8.16], [0.05, 5.06, 10.38], [6.94, 0.86, 9.22], [1.86, 9.33, 4.07], [6.49, 6.32, 9.22], [2.26, 4.55, 7.03], [6.96, 0.37, 3.73], [4.47, 7.6, 0.12], [6.46, 3.08, 4.4]], "O": [[1.5, 6.42, 4.92], [4.07, 7.81, 5.54], [7.28, 8.63, 4.61], [5.06, 9.47, 8.46], [0.39, 10.01, 0.77], [1.07, 6.94, 8.75], [1.99, 3.57, 9.59], [9.72, 8.58, 2.93], [8.16, 4.35, 1.48], [9.36, 10.03, 5.33], [10.4, 4.68, 6.56], [7.58, 8.78, 8.52], [2.59, 4.79, 1.43], [3.95, 7.11, 7.99], [1.55, 1.0, 9.34], [8.66, 1.86, 5.62], [1.43, 4.03, 4.33], [4.3, 4.53, 9.2]], "Si": [[4.06, 8.37, 9.11], [6.22, 1.8, 3.16], [7.97, 3.32, 5.22], [5.95, 5.88, 2.69], [5.03, 4.14, 4.76], [2.76, 9.08, 5.54], [0.03, 7.49, 1.92], [0.12, 0.79, 8.41], [9.5, 9.33, 10.38], [5.8, 6.45, 0.25], [1.37, 5.02, 5.68], [3.7, 3.02, 9.41], [2.63, 8.87, 2.62], [7.95, 2.2, 9.03], [8.99, 5.46, 6.75], [10.07, 6.49, 9.51], [6.9, 0.55, 0.54], [6.91, 3.64, 0.73], [1.19, 8.56, 8.24], [4.8, 6.75, 6.57], [5.08, 8.53, 1.46], [1.4, 4.1, 0.61], [7.41, 7.11, 5.19], [7.68, 10.31, 5.18], [10.16, 1.11, 5.51], [4.18, 0.91, 1.41], [0.24, 3.18, 3.55], [8.89, 5.61, 3.87], [1.87, 10.23, 0.04], [7.39, 7.21, 8.21], [9.68, 4.7, 1.42], [3.66, 3.69, 6.74], [6.59, 10.02, 8.12]]}}, "density": {"method": "The volume that VASP's r²SCAN+rVV10 gave after the learned potential's quench.", "known_error": "It was 4% from the measured density (root mean square) in 45 oxide glasses and dense films.", "g_per_cm3": 3.02}, "thermal_conductivity": {"method": "Calculated by the harmonic theory of Allen and Feldman, in r²SCAN+rVV10 without spin, by our plane-wave PAW DFT code. That relaxed the cell's atoms again at its volume, to 0.003 eV/Å, and found its force constants by perturbation theory, at 500 eV and Γ. They were interpolated to 4×4×4 wavevectors, with the long-ranged forces of the Born charges. A mode's diffusivity sums its couplings to the others by the heat flux, and we gave that sum's delta function a Gaussian's standard deviation of 1.5 meV, which is four spacings of the lower half of the modes. The modes have Bose–Einstein statistics, and the structure is frozen at every temperature. Anharmonicity, the long free paths of sound waves, any electrons' heat and a film's interfaces are left out.", "known_error": "It usually reads low, and it failed its check on films. For about 55 bulk oxide glasses at room temperature, it gave a median 0.8 of the measured value, and 0.65 to 1.1 for eight in ten. About a quarter of those were measured as diffusivities, which we multiplied by our own heat capacities. For 19 oxide and nitride films the median was 0.8 too, but that range was 0.5 to 1.6, and it predicted the changes between one laboratory's films no better than assuming none. In–Zn and In–Ga–Zn oxides read 0.45 to 0.75, and no oxide of Hf or Zr could be checked. Other temperatures are nearly unchecked, and the cold values can be much lower still, as Si₃N₄'s was at 100 K.", "cautions": ["Some of these results are doubtful; see the notes after them."], "at_300_k_w_per_m_k": 1.33, "along_x_y_and_z_at_300_k_w_per_m_k": [1.28, 1.25, 1.46], "by_temperature_w_per_m_k": {"100 K": 0.526, "150 K": 0.827, "200 K": 1.05, "250 K": 1.21, "300 K": 1.33, "400 K": 1.49, "500 K": 1.58, "600 K": 1.64}, "notes_on_the_results": {"cautions": ["In this cell, halving or doubling the Gaussian changes the value at 100 K by 15%."]}}, "dielectric_response": {"method": "Perturbation theory in r²SCAN+rVV10 by our DFT code, on a shifted 2×2×2 mesh, with the ions' part from the harmonic modes at Γ. One soft mode can dominate that part in a cell.", "known_error": "These weren't themselves checked against measurements. In 356 oxide cells both constants were a median 2% above those of a method in VASP, whose static constant erred by about 25% against measured oxides. That one was 1.6 to 1.8 times too high for five of nine films with much La or Zr, and only 0.4 to 0.6 of the four highest measured constants, those of Nb₂O₅, SrTa₂O₆, LaLuO₃ and a bismuth borate.", "electronic_dielectric_constant": 3.68, "static_dielectric_constant": 9.36, "mean_born_charges_e": {"Mg": 2.15, "N": -2.37, "O": -2.03, "Si": 3.2}}, "run_times": ["r²SCAN+rVV10 relaxation, perturbation theory with a field and Allen–Feldman sums in our DFT code (103 atoms): 286 s on 16 vCPUs (AMD EPYC)."]}